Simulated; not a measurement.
{"formula": "Hf2Pt2GaSb", "space_group": "I-42d", "property": "electronic permittivity and Born charges", "method": {"name": "HSE06 perturbation theory, with the ions held, on the structure from r²SCAN", "program": "dft", "known_error": "In our tests of HSE06 on 19 crystals without moments, the electronic permittivity was typically 2% from the measured one, and at worst 35% too low."}, "notes": ["The indices and the reflectance, at normal incidence, hold well below the gap and above the vibrations, and the polarisability is by Clausius and Mossotti's relation. A single permittivity is a mean over directions, and the single index and the reflectance follow from the mean electronic permittivity. The principal indices are listed lowest first, and the birefringence is their spread.", "Tensors have x along a and y in the plane of a and b, and a Born tensor is that of the atom at its site's listed position, with a row for each direction of the field.", "The structure's stability wasn't tested in HSE06.", "The values leave out spin–orbit coupling.", "The remaining notes are on the crystal's structure and ground state.", "In an intermetallic compound, boride, carbide or silicide of a transition metal, the gap in r²SCAN can be too wide as well as too narrow.", "With spin–orbit coupling a gap in r²SCAN is usually too narrow, so it needn't be nearer the real one than the gap without."], "caution": "Some of these results are doubtful; see the notes after them.", "structure": {"cell": {"a": 6.26, "c": 12.493}, "sites": [["Hf", "8c", 0, 0, 0.2443], ["Pt", "8d", 0.245, 0.25, 0.125], ["Ga", "4a", 0, 0, 0], ["Sb", "4b", 0, 0, 0.5]], "relaxed_in": "r²SCAN", "starting_structure": "a calculated one from the Open Quantum Materials Database"}, "values": {"electronic_permittivity": 14.5, "refractive_index": 3.81, "principal_refractive_indices": [3.811, 3.811, 3.818], "birefringence": 0.008, "reflectance_below_the_gap": 0.342, "electronic_polarisability_Å3_per_formula_unit": 23.9, "electronic_permittivity_tensor": [[14.5, 0, 0], [0, 14.5, 0], [0, 0, 14.6]], "born_charges_e": [{"site": "Hf", "mean": 2.65, "tensor": [[2.88, 0.34, 0], [0.32, 2.44, 0], [0, 0, 2.63]]}, {"site": "Pt", "mean": -3.88, "tensor": [[-3.9, 0, 0], [0, -3.88, -0.2], [0, -0.54, -3.87]]}, {"site": "Ga", "mean": 1.41, "tensor": [[1.44, 0.13, 0], [-0.13, 1.44, 0], [0, 0, 1.34]]}, {"site": "Sb", "mean": 1.06, "tensor": [[1.01, -0.16, 0], [0.16, 1.01, 0], [0, 0, 1.15]]}]}, "ground_state": {"method": "r²SCAN", "program": "dft", "energy_above_hull_meV_per_atom": 0, "magnetic_order": "none"}, "notes_on_the_results": {"notes": ["Those differ slightly, which adds to the error of any difference between the runs, and can by itself fail a check.", "The field's first k-mesh was too coarse, so HSE06's response is from a finer one.", "Where the gap without exact exchange is narrow or closed, as it is here, HSE06's electronic permittivity can be far off."]}, "run_times": {"this_property": ["HSE06 single point (12 atoms, 32 k-points): 27 s on 16 vCPUs (AMD EPYC).", "HSE06 DFPT permittivity and Born charges with their ground state (12 atoms, 32 k-points): 20 min on 16 vCPUs (AMD EPYC).", "r²SCAN DFPT permittivity and Born charges with their ground state (12 atoms, 32 k-points): 6.4 min on 4 vCPUs (AMD EPYC).", "r²SCAN DFPT permittivity and Born charges with their ground state (12 atoms, 5×5×5 k-mesh, further k-points of its own for the field's response): 51 s on 16 vCPUs (AMD EPYC).", "HSE06 DFPT permittivity and Born charges with their ground state (12 atoms, 147 k-points, further k-points of its own for the field's response): 5.7 min on 32 vCPUs (AMD EPYC).", "Together these used 9.2 vCPU-hours."]}}